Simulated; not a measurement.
{"formula": "Ti2Mn2CoRhSi2", "space_group": "P-4m2", "property": "magnetic ground state among collinear orders", "method": {"name": "r²SCAN", "program": "dft", "known_error": "On insulators without a U in our tests, it told rightly whether a magnet has a net moment or is an antiferromagnet in 124 of 135, missed measured ordered moments by 0.4 μB on average, and gave an order to 9 of 22 that really have none. Its competing phases and elements may have used any of our builds. Put on one zero, their energies agreed within 0.13 meV per atom in nine of ten, but about one magnetic run in fifty ended in another state."}, "notes": ["r²SCAN puts the magnetic metals Cr, Fe and Co too low in energy beside many of their compounds, so one that has been made can seem unstable, most of all where that element is among its competing phases.", "In an intermetallic compound, boride, carbide or silicide of a transition metal, the gap in r²SCAN can be too wide as well as too narrow."], "structure": {"cell": {"a": 4.078, "c": 5.778}, "sites": [["Ti", "2g", 0, 0.5, 0.2431], ["Mn", "1a", 0, 0, 0], ["Mn", "1c", 0.5, 0.5, 0.5], ["Co", "1b", 0.5, 0.5, 0], ["Rh", "1d", 0, 0, 0.5], ["Si", "2g", 0, 0.5, 0.7559]], "relaxed_in": "r²SCAN", "starting_structure": "a calculated one from the Open Quantum Materials Database"}, "values": {"magnetic_order": "none", "kind_of_order_is_decided_in_this_method": true, "net_moment_μB_per_formula_unit": 0.0}, "ground_state": {"method": "r²SCAN", "program": "dft", "energy_above_hull_meV_per_atom": 83}, "notes_on_the_results": {"notes": ["No lower state came from starting with parallel or opposed spins."]}}